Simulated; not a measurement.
{"formula": "Sc3RuB7", "space_group": "Cmcm", "property": "plasma frequency and Fermi velocity", "method": {"name": "r²SCAN", "program": "The DFT code and BoltzTraP2 26.3.1", "known_error": "In our tests on 28 metals, its plasma frequencies missed the measured ones by 13% in the median and were mostly too high, most of all in the magnets Fe and FeSn, at 1.7 and 2.6 times the measured."}, "notes": ["BoltzTraP2 interpolated the bands from 1150 irreducible k-points. The sums over the Fermi surface are at 300 K, without spin–orbit coupling. The plasma frequency is Drude's, unscreened. All electrons are taken to have one mean free path λ, which isn't calculated. Correlations that make electrons heavier are left out."], "structure": {"cell": {"a": 3.35, "b": 14.869, "c": 8.981}, "sites": [["Sc", "4c", 0, 0.2466, 0.25], ["Sc", "8f", 0, 0.1067, 0.5573], ["Ru", "4c", 0, 0.0513, 0.25], ["B", "4c", 0, 0.4459, 0.25], ["B", "8f", 0, 0.2719, 0.5334], ["B", "8f", 0, 0.3668, 0.6502], ["B", "8f", 0, 0.483, 0.5938]], "relaxed_in": "r²SCAN", "starting_structure": "a calculated one from the Open Quantum Materials Database"}, "values": {"plasma_frequency_eV": 2.13, "rms_fermi_velocity_1e5_m_per_s": 2.42, "resistivity_times_mean_free_path_1e-16_ohm_m2": 31.5, "lowest_plasma_frequency_eV": 1.9, "highest_plasma_frequency_eV": 2.31, "resistivity_times_mean_free_path_along_best_axis_1e-16_ohm_m2": 25.5, "resistivity_times_mean_free_path_along_worst_axis_1e-16_ohm_m2": 42.9}, "ground_state": {"method": "r²SCAN", "program": "dft", "energy_above_hull_meV_per_atom": 23, "magnetic_order": "none"}, "notes_on_the_results": {"notes": ["The plasma frequency is 2.31 eV along a, 2.16 along c and 1.90 along b, with a root mean square of 2.13. On their own k-mesh, these sums have 0.30 states per eV and atom at the Fermi level.", "The resistivity times λ is 25.5 × 10⁻¹⁶ Ω m² along a, 30.7 along c and 42.9 along b, with a harmonic mean of 31.5."]}, "run_times": {"this_property": ["r²SCAN single point with band energies, 7 runs (22 atoms, 240 k-points): from 12 s (bands at 88 k-points) to 43 s (bands at 1,150 k-points) on 16 vCPUs (AMD EPYC), summing to 2.7 min.", "BoltzTraP2, band interpolation and Boltzmann transport, 4 runs (22 atoms, 5 bands): from 2 s (88 irreducible k-points) to 9 s (1,150 irreducible k-points) on 4 vCPUs (AMD EPYC), summing to 18 s.", "Together these used 45 vCPU-minutes."]}}